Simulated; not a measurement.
{"material": "amorphous Al₆₀Si₃₂Y₈ oxide", "family": "silicate glasses and oxynitrides", "design": {"base": "Al", "second": "Si", "second_percent": 32, "third": "Y", "third_percent": 8, "fourth": null, "fourth_percent": 0, "nitrogen": 0}, "nominal_atomic_percent": {"Al": 22.56, "O": 62.41, "Si": 12.03, "Y": 3.01}, "method": "One cell of this glass, which learned potentials quenched from the melt and DFT then relaxed. One cell's values scatter about the glass's. Springs kept the hot anions from pairing. So fast a quench leaves more disorder than a real glass has, and the composition may really crystallise or unmix. VASP then calculated the cells in r²SCAN+rVV10 at one k-point, without spin. A cell counts as relaxed if no force is over 0.15 eV/Å. A learned potential proposes how the ions follow a strain or a field, and directions in which it slides are pinned. That can leave one cell's modulus a fifth too high. The moduli are Voigt's averages, an upper bound. Neighbours are counted within 1.32 times the cation's usual distance to its three nearest anions, and their means are over the cations. The mean bond length averages each kind of bond's median. The formation energy is from the elements' crystals and molecules, whose runs had their own cutoff and k-meshes, with no correction. The electrons' responses are plain r²SCAN's. The spectrum is of independent electrons on a finer mesh, with the empty bands raised by HSE06's shift. Tauc's line is fitted where α is 30,000 to 200,000 per cm, and no gap is given where it ends well below the cells' lowest transitions. The index is at 633 nm, from ε∞ in a finite field, with that spectrum's dispersion.", "check_against_measurements": {"summary": "Against measurements on dense films and bulk glasses of oxides and oxynitrides, this method's mean error, and its root-mean-square error in a change, were: density 1% low and 5% (45 cases); Young's modulus 18% low and 21% (29 cases); index 1% high and 3% (34 cases); dielectric constant κ 3% low and 37% (76 cases); Tauc gap 13% low and 23% (31 cases, and 1 with no value). Over amorphous materials of all sorts, they were 1% high and 2% for 50 bond lengths, and 1% high and 13% for 53 coordination numbers. No formation energy or thermal conductivity was compared.", "properties": {"density": {"bar": "met", "least_change_taken_as_resolved": "12%"}, "Young's modulus": {"bar": "missed, with an error in a change of 21% (23% among films), against a bar of 11% and 64% for predicting no change", "least_change_taken_as_resolved": "26%"}, "refractive index": {"bar": "missed, with an error in a change of 4.1% among films, against a bar of 3.5% and 19% for predicting no change", "least_change_taken_as_resolved": "7%"}, "dielectric constant κ": {"bar": "missed, with an error in a change of 37% (45% among films), against a bar of 15% and 90% for predicting no change", "least_change_taken_as_resolved": "45%"}, "Tauc gap": {"bar": "missed, with an error in a change of 23%, against a bar of 9% and 39% for predicting no change", "least_change_taken_as_resolved": "26%"}, "mean bond length": {"bar": "missed, with an error in a change of 2.7% among films, against a bar of 2% and 22% for predicting no change", "least_change_taken_as_resolved": "4%"}, "mean coordination number": {"bar": "missed, with an error in a change of 13% (15% among films), against a bar of 10% and 69% for predicting no change", "least_change_taken_as_resolved": "17%"}}}, "atoms_in_the_cell": {"Al": 23, "O": 63, "Si": 12, "Y": 3}, "density_g_per_cm3": 3.11, "youngs_modulus_gpa": 120.346, "mean_coordination": 4.605, "mean_bond_length_angstrom": 1.823, "formation_energy_ev_per_atom": -3.199, "static_dielectric_constant": 7.691, "refractive_index": 1.641, "tauc_gap_ev": 6.49, "bulk_modulus_gpa": 87.831, "shear_modulus_gpa": 47.319, "electronic_dielectric_constant": 2.657, "hse06_gap_between_levels_at_gamma_ev": 6.169, "failures": [], "structure_from_the_learned_potential": {"cubic_cell_side_angstrom": 10.617, "positions_angstrom": {"Al": [[3.21, 2.834, 5.467], [3.83, 0.235, 3.123], [3.437, 9.688, 0.293], [5.918, 6.82, 4.924], [6.123, 3.643, 5.897], [2.709, 7.629, 4.757], [1.648, 6.936, 0.132], [0.722, 2.906, 7.368], [2.444, 9.132, 8.579], [8.188, 4.265, 0.181], [4.656, 7.131, 7.418], [4.143, 9.56, 5.988], [8.325, 4.693, 4.783], [5.371, 5.93, 10.452], [8.098, 3.016, 7.815], [8.527, 7.234, 3.743], [6.593, 9.831, 4.768], [8.564, 7.319, 0.324], [6.609, 4.931, 2.556], [7.299, 10.223, 7.331], [3.265, 1.348, 8.347], [8.105, 6.435, 7.028], [10.218, 5.185, 8.89]], "O": [[8.071, 5.618, 3.205], [3.701, 2.944, 7.364], [7.81, 3.189, 5.842], [9.718, 2.382, 7.211], [2.843, 6.945, 3.206], [5.0, 1.402, 2.515], [2.832, 1.226, 4.284], [0.35, 0.129, 5.453], [2.579, 8.278, 10.127], [2.778, 4.52, 5.341], [7.031, 8.118, 4.262], [0.024, 1.285, 0.214], [4.786, 1.928, 9.245], [1.827, 5.283, 0.428], [6.418, 6.994, 6.834], [9.256, 7.686, 7.646], [0.968, 4.69, 7.391], [9.933, 1.664, 2.801], [6.852, 7.516, 0.182], [1.581, 2.193, 5.996], [9.016, 5.755, 10.266], [10.606, 3.644, 9.62], [1.584, 2.002, 8.679], [8.852, 6.363, 5.409], [2.946, 10.592, 9.426], [3.715, 8.658, 7.519], [4.216, 6.609, 0.959], [5.35, 6.037, 3.224], [7.453, 1.235, 7.896], [6.521, 5.159, 5.196], [10.392, 9.991, 1.992], [6.617, 4.96, 0.799], [7.046, 0.897, 4.214], [8.735, 4.95, 7.806], [3.48, 4.461, 2.278], [4.371, 7.528, 5.459], [5.024, 2.612, 4.966], [8.811, 7.812, 1.984], [2.171, 2.762, 0.484], [0.737, 9.075, 8.069], [4.671, 4.589, 9.568], [5.193, 9.643, 10.612], [3.093, 0.382, 6.758], [6.747, 3.311, 3.164], [1.546, 6.841, 5.854], [5.214, 7.269, 9.145], [8.386, 9.941, 5.925], [3.004, 10.079, 1.865], [9.67, 3.67, 4.242], [0.556, 6.737, 9.213], [5.854, 9.898, 6.422], [0.752, 7.575, 1.449], [8.198, 0.607, 0.974], [9.496, 8.565, 10.114], [0.962, 3.81, 2.509], [2.376, 9.356, 5.146], [7.787, 3.039, 9.64], [10.183, 8.094, 3.854], [9.092, 3.727, 1.537], [3.431, 5.884, 7.468], [7.012, 9.45, 8.902], [6.153, 3.688, 7.625], [4.813, 9.913, 4.266]], "Si": [[10.064, 3.321, 2.713], [9.712, 0.724, 1.431], [5.964, 1.998, 3.619], [2.191, 5.458, 6.533], [6.049, 8.526, 9.824], [10.334, 8.43, 2.245], [3.903, 6.055, 2.431], [2.135, 4.093, 1.429], [4.823, 3.42, 8.525], [0.912, 2.422, 10.13], [1.928, 0.527, 5.495], [10.293, 8.088, 8.838]], "Y": [[6.795, 1.042, 10.03], [9.168, 1.486, 5.198], [10.455, 8.667, 5.908]]}}, "structure_relaxed_by_dft": {"cubic_cell_side_angstrom": 10.602, "positions_angstrom": {"Al": [[3.206, 2.828, 5.454], [3.816, 0.233, 3.114], [3.429, 9.671, 0.296], [5.907, 6.814, 4.917], [6.114, 3.639, 5.889], [2.704, 7.623, 4.748], [1.656, 6.915, 0.118], [0.716, 2.898, 7.362], [2.44, 9.129, 8.567], [8.172, 4.258, 0.189], [4.644, 7.121, 7.404], [4.134, 9.555, 5.983], [8.321, 4.694, 4.785], [5.371, 5.936, 10.443], [8.082, 3.012, 7.805], [8.515, 7.231, 3.739], [6.585, 9.82, 4.763], [8.55, 7.305, 0.325], [6.598, 4.929, 2.564], [7.288, 10.21, 7.32], [3.266, 1.349, 8.335], [8.088, 6.433, 7.027], [10.199, 5.174, 8.873]], "O": [[8.062, 5.614, 3.206], [3.697, 2.945, 7.349], [7.8, 3.19, 5.838], [9.699, 2.371, 7.21], [2.824, 6.931, 3.202], [4.985, 1.397, 2.501], [2.826, 1.231, 4.273], [0.339, 0.12, 5.448], [2.575, 8.267, 10.108], [2.771, 4.516, 5.321], [7.016, 8.112, 4.256], [0.029, 1.268, 0.203], [4.78, 1.929, 9.232], [1.854, 5.266, 0.415], [6.401, 6.982, 6.825], [9.235, 7.68, 7.642], [0.96, 4.681, 7.372], [9.934, 1.662, 2.796], [6.838, 7.493, 0.175], [1.572, 2.191, 5.988], [8.998, 5.744, 10.246], [0.003, 3.641, 9.606], [1.588, 1.995, 8.662], [8.838, 6.371, 5.408], [2.951, 10.581, 9.416], [3.704, 8.645, 7.505], [4.217, 6.621, 0.963], [5.344, 6.042, 3.227], [7.433, 1.237, 7.881], [6.507, 5.151, 5.182], [10.383, 9.968, 1.983], [6.61, 4.961, 0.809], [7.038, 0.893, 4.204], [8.723, 4.944, 7.79], [3.499, 4.452, 2.273], [4.36, 7.518, 5.452], [5.021, 2.6, 4.959], [8.795, 7.799, 1.983], [2.181, 2.738, 0.491], [0.736, 9.065, 8.063], [4.672, 4.591, 9.566], [5.185, 9.63, 0.001], [3.085, 0.383, 6.75], [6.736, 3.305, 3.152], [1.543, 6.841, 5.852], [5.197, 7.262, 9.127], [8.364, 9.926, 5.91], [2.983, 10.048, 1.871], [9.657, 3.668, 4.241], [0.554, 6.72, 9.196], [5.841, 9.89, 6.418], [0.742, 7.536, 1.43], [8.182, 0.609, 0.983], [9.482, 8.557, 10.109], [0.976, 3.813, 2.507], [2.369, 9.345, 5.135], [7.771, 3.037, 9.629], [10.18, 8.076, 3.846], [9.091, 3.727, 1.534], [3.424, 5.867, 7.461], [7.007, 9.433, 8.885], [6.149, 3.686, 7.617], [4.802, 9.91, 4.264]], "Si": [[10.062, 3.32, 2.713], [9.703, 0.72, 1.43], [5.952, 1.991, 3.608], [2.183, 5.449, 6.518], [6.037, 8.515, 9.806], [10.326, 8.407, 2.234], [3.899, 6.055, 2.43], [2.153, 4.08, 1.424], [4.816, 3.425, 8.516], [0.919, 2.412, 10.115], [1.915, 0.529, 5.485], [10.277, 8.077, 8.831]], "Y": [[6.784, 1.039, 10.022], [9.154, 1.48, 5.195], [10.447, 8.64, 5.904]]}}, "run_times": ["melt and quench on the learned potential PET-MAD-S 1.6 (with VASP's single points, to correct its pressure), 6 runs (96 to 101 atoms): 4,773 to 7,617 s each on 4 vCPUs (AMD EPYC).", "r²SCAN+rVV10 relaxation in VASP, 6 runs (96 to 101 atoms): 273 to 449 s each on 16 vCPUs (AMD EPYC, Intel Xeon).", "r²SCAN response to a field in VASP, 4 runs (96 to 101 atoms): 503 to 1,312 s each on 16 vCPUs (AMD EPYC, Intel Xeon).", "r²SCAN+rVV10 force constants in VASP, 4 runs (96 to 101 atoms): 368 to 508 s each on 16 vCPUs (AMD EPYC, Intel Xeon).", "r²SCAN+rVV10 elastic constants in VASP, 6 runs (96 to 101 atoms): 728 to 1,159 s each on 16 vCPUs (AMD EPYC, Intel Xeon).", "HSE06 levels in VASP, 4 runs (96 to 101 atoms): 94 to 185 s each on 16 vCPUs (AMD EPYC, Intel Xeon).", "r²SCAN optical spectrum in VASP, 4 runs (96 to 101 atoms): 373 to 647 s each on 16 vCPUs (AMD EPYC, Intel Xeon)."]}